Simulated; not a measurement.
{"formula": "HfFeRuSi", "space_group": "F-43m", "property": "electronic permittivity and Born charges", "method": {"name": "HSE06 perturbation theory, with the ions held, on the structure from r²SCAN", "program": "dft", "known_error": "In our tests of HSE06 on 19 crystals without moments, the electronic permittivity was typically 2% from the measured one, and at worst 35% too low."}, "notes": ["The indices and the reflectance, at normal incidence, hold well below the gap and above the vibrations, and the polarisability is by Clausius and Mossotti's relation.", "The structure's stability wasn't tested in HSE06.", "The values leave out spin–orbit coupling.", "The remaining notes are on the crystal's structure and ground state.", "r²SCAN puts the magnetic metals Cr, Fe and Co too low in energy beside many of their compounds, so one that has been made can seem unstable, most of all where that element is among its competing phases.", "In an intermetallic compound, boride, carbide or silicide of a transition metal, the gap in r²SCAN can be too wide as well as too narrow."], "caution": "Some of these results are doubtful; see the notes after them.", "structure": {"cell": {"a": 6.019}, "sites": [["Hf", "4a", 0, 0, 0], ["Fe", "4c", 0.25, 0.25, 0.25], ["Ru", "4d", 0.75, 0.75, 0.75], ["Si", "4b", 0.5, 0.5, 0.5]], "relaxed_in": "r²SCAN", "starting_structure": "a calculated one from the Open Quantum Materials Database"}, "values": {"electronic_permittivity": 17.8, "refractive_index": 4.22, "principal_refractive_indices": [4.222, 4.222, 4.222], "birefringence": 0.0, "reflectance_below_the_gap": 0.381, "electronic_polarisability_Å3_per_formula_unit": 11.0, "electronic_permittivity_tensor": [[17.8, 0, 0], [0, 17.8, 0], [0, 0, 17.8]], "born_charges_e": [{"site": "Hf", "mean": 5.01}, {"site": "Fe", "mean": -3.45}, {"site": "Ru", "mean": -5.77}, {"site": "Si", "mean": 4.22}]}, "ground_state": {"method": "r²SCAN", "program": "dft", "energy_above_hull_meV_per_atom": 198, "magnetic_order": "none"}, "notes_on_the_results": {"notes": ["Where the gap without exact exchange is narrow or closed, as it is here, HSE06's electronic permittivity can be far off."]}, "run_times": {"this_property": ["HSE06 single point (4 atoms, 5×5×5 k-mesh): 10 s on 16 vCPUs (Intel Xeon).", "HSE06 DFPT permittivity and Born charges with their ground state (4 atoms, 5×5×5 k-mesh, 6×6×6 k-mesh for the field's response in a reduced basis, 10×10×10 k-mesh for the sum of the electric susceptibility, 3×3×3 k-mesh for the exact exchange in that response): 1.7 min on 16 vCPUs (Intel Xeon).", "Together these used 30 vCPU-minutes."]}}